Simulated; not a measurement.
{"formula": "Fe2Si2O7", "space_group": "P2_1/c", "property": "effective masses", "method": {"name": "r²SCAN+U without spin–orbit coupling or phonons, as the bare bands' conductivity masses, averaged over each edge's carriers at 300 K", "program": "The DFT code and BoltzTraP2 26.3.1"}, "notes": ["A carrier's mass is the harmonic mean over directions.", "The distance to the next band is the least at one k-point, among the states within 0.1 eV of the edge.", "The moments are held in their order, which a real crystal may have lost at 300 K. Another order, even of nearly the same energy, can halve or double a heavy mass.", "Values are capped at 50 mₑ. A heavier mass is only rough, and the interpolation's noise can make it far too light.", "These masses can depend strongly on the U, and with the same U two codes differed by a quarter in one of our tests. Real carriers in such a crystal may hop as small polarons, which are left out.", "Coordinates of k are in the reciprocal axes of the conventional cell.", "The remaining notes are on the crystal's structure and ground state.", "In our tests on oxides, the gap in r²SCAN with a U missed measured ones by 0.5 eV on average, and was about as often too wide as too narrow.", "r²SCAN+U can choose the wrong magnetic order, or give one to a crystal that really has none."], "caution": "Some of these results are doubtful; see the notes after them.", "structure": {"cell": {"a": 5.191, "b": 12.852, "c": 10.658, "beta": 110.75}, "sites": [["Fe", "4e", 0.0795, 0.0526, 0.3896], ["Fe", "4e", 0.4076, 0.0038, 0.1721], ["Si", "4e", 0.1583, 0.6319, 0.4008], ["Si", "4e", 0.3471, 0.639, 0.9357], ["O", "4e", 0.1473, 0.5767, 0.0004], ["O", "4e", 0.1604, 0.1118, 0.1228], ["O", "4e", 0.2103, 0.7475, 0.8714], ["O", "4e", 0.2241, 0.5637, 0.2812], ["O", "4e", 0.3237, 0.5504, 0.8198], ["O", "4e", 0.3464, 0.1515, 0.4584], ["O", "4e", 0.369, 0.5958, 0.5441]], "relaxed_in": "r²SCAN+U (U = 2.5 eV on Fe)", "starting_structure": "a calculated one from the Open Quantum Materials Database"}, "values": {"electron_mass_mₑ": "over 50", "electron_masses_by_direction_mₑ": {"at 3° from a": "over 50", "at 3° from the normal to the ab plane": "over 50", "along b": "over 50"}, "electron_density_of_states_mass_mₑ": 27, "effective_density_of_conduction_states_at_300_K_per_cm3": 3.5e+21, "conduction_bottom_at": "zone-boundary point k = (0.5, 0.5, 0)", "distance_to_the_next_conduction_band_of_its_spin_eV": 0.0, "hole_mass_mₑ": 16, "hole_masses_by_direction_mₑ": {"at 7° from a": 8.8, "along b": 28, "at 7° from the normal to the ab plane": 30}, "hole_density_of_states_mass_mₑ": 9.2, "effective_density_of_valence_states_at_300_K_per_cm3": 7e+20, "valence_top_at": "zone-boundary point k = (0.5, 0, 0)", "distance_to_the_next_valence_band_of_its_spin_eV": 0.0}, "ground_state": {"method": "r²SCAN+U", "program": "dft", "energy_above_hull_meV_per_atom": 124, "magnetic_order": "antiferromagnetic"}, "notes_on_the_results": {"notes": ["The conduction band comes within 0.02 eV of its bottom at the zone-boundary point k = (0.5, 0, 0) too.", "Electrons, whose edge lies at the zone-boundary point k = (0.5, 0.5, 0): 60 mₑ at 3° from a, 820 at 3° from the normal to the ab plane and 27000 along b, with a harmonic mean of 170. Their band comes within 0.02 eV of that edge at the zone-boundary point k = (0.5, 0, 0), where the gap counts as direct. Their density-of-states mass, with all bands and valleys, is 26.8 mₑ. Two bands of one spin meet at the edge, to within 5 meV."], "on_the_method": {"known_error": "We have no test on magnets or on bands as narrow as its electrons' and holes', whose masses depend strongly on the functional and the U, and whose real carriers often hop as small polarons."}}, "run_times": {"this_property": ["r²SCAN+U single point with band energies, 6 runs (44 atoms, 60 k-points, spin-polarised): from 2.7 min (bands at 36 k-points) to 9.7 min (bands at 160 k-points) on 16 vCPUs, summing to 32 min.", "BoltzTraP2, band interpolation and Boltzmann transport (44 atoms, 44 bands, 69 irreducible k-points): 12 s on 4 vCPUs (AMD EPYC).", "Together these used 8.7 vCPU-hours."]}}